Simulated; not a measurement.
{"defect": "a vacancy of O", "place": "2.4 Å into the amorphous La₂O₃ from interface 1, amorphous La₂O₃ under amorphous SiO₂", "stack": "amorphous La₂O₃ on amorphous SiO₂", "series": ["the O vacancy in a stack of amorphous La₂O₃ on amorphous SiO₂, by its depth at interface 1, amorphous La₂O₃ under amorphous SiO₂"], "model": "The clean cell has 195 atoms and is 11.0 × 11.0 Å in the plane. It repeats 13 Å of amorphous La₂O₃ and 13 Å of amorphous SiO₂, with no vacuum. The periodic stack has 13 Å of amorphous La₂O₃ and 13 Å of amorphous SiO₂, with two abrupt interfaces and no hydrogen. Both glasses were melted and quenched together, with walls to keep their cations from mixing, on the learned potential NEP89, and then annealed on the learned potential PET-MAD, while a restraint kept the layers from polarising along the normal. This one was chosen from 8 that r²SCAN relaxed, by their energies, gaps, built-in fields and odd coordinations. r²SCAN aged it by keeping whichever of 280 local disturbances lowered it, and relaxed its atoms and its period at a fixed area. It is one model of many possible local structures.", "method": "Plane-wave PAW DFT in our DFT code, with waves that fade out about a cutoff of 510 eV and end at 561, the one k-point (¼, ¼, ¼) and 0.01 eV of Gaussian smearing. The meta-GGA r²SCAN and the screened hybrid HSE06 each relaxed all the atoms, at a fixed lattice. The learned potential PET-MAD, which knows no charge, relaxed 40 starts near this site and proposed 6 forms. Rough neutral single points, and then the relaxed states' orbitals, suggested which charges could be stable with the Fermi level between about -0.2 and 5.0 eV on HSE06's scale below. No charge past ±4 was tried, nor past ±2 in a cell that differs from the clean one only by an O atom or an added H. r²SCAN relaxed the likeliest forms, and some that were built by rule, with the charge +2, +1, 0 or −1. In each charge that it held, it also relaxed any new form among the lowest two that another learned potential found from those forms and 32 or more distortions. That search had two rounds, whose starts and forms are counted together, repeats included. The second had more and other distortions, and handed up to twice as many forms to r²SCAN. In the end, in the model of the images, one Gaussian and its dipole were replaced, unless that gave a lower energy, by three Gaussian charges of either sign, at the defect's centre and 4 Å above and below it, which add up to its own and are fitted to the far atoms' potential. The forms were then ranked again. HSE06 relaxed the lowest of them and further starts, with the charge +2, +1, 0, −1 or −2. Each charge's lowest state was then solved again, in every functional, with a free spin and a search for lower electronic states. A charge counts only if it stays at the defect. Its periodic images are removed by this study's own solution of Komsa and Pasquarello's model, with a Gaussian charge and a fitted dipole between layers of calculated permittivity, lined up at the far atoms. As a check, HSE06 relaxed each state again in a cell of twice the area, without that search. A layer's band edges are calculated apart, in the same functional on a k-mesh, and lined up by the potential at its inner atoms. They are the bulk material's, and lack a thin layer's confinement, though a monolayer's are those of the lone sheet. A crystal's have r²SCAN's shift from spin–orbit coupling, which nothing else has, and a glass's lie in the tails of its bands. No energy has vibrations or temperature.", "known_errors": "Against 10 measured levels of dangling bonds at Si and SiC under SiO₂, HSE06 was 0.58 eV off on average (28% of the gap). That failed our check, as it did no better between like cases than predicting no change. On Si its +1/0 levels were on average 0.31 eV too low (28%), and its 0/−1 levels 0.13 eV too high (12%). On SiC those of a C adatom over a second-layer C, which may not be the measured centre, were 2.01 eV too high (62%). Against 46 measured levels of main-group defects in bulk crystals, placed in the middle of such stacks' channels, HSE06 gave a value for 43, and was 0.13 eV off on average (7% of the gap). That missed our marks, but beat predicting no change between like cases. Against 24 measured levels of transition metals placed likewise, HSE06 was 0.18 eV off on average (13% of the gap). That passed our check. Against 9 measured levels in insulators, which are less surely assigned, HSE06 gave a value for 7, and was 0.54 eV off on average (8% of the insulator's calculated gap), mostly too low. That missed our marks, but beat predicting no change between like cases. Against 36 measured valence offsets at insulators, HSE06 was 0.73 eV off on average (36% of their size), mostly too low. That missed our marks, but beat predicting no change between like cases. HSE06's isotropic hyperfine couplings were a median of 22% from 9 measured ones. That missed our marks, but beat predicting no change between like cases. A 4×4 k-mesh moved r²SCAN's formation energies of seven defects by up to 0.03 eV (about 1%) in a stack on Si that is 12 Å wide, and a Si vacancy's by 0.18 eV (about 5%) in one of 11 Å. The search for forms had one round unless the method says two, and it can miss a lower one, above all in a glass. After one round, a harder search put some charge over 0.1 eV lower in r²SCAN in 18 of 70 random defects, by 0.55 eV on average (19% of those formation energies) and up to 1.3. After two, a third round did so in 8 of 50 others, by 0.47 eV on average (23% of those formation energies) and up to 1.0. A state with fewer than two unpaired electrons had our DFT code's light search for lower electronic states, and its standard one lowered none of 180 such states. In 139 defects, VASP's r²SCAN levels on the same structures differed by 0.02 eV on average (0.8% of the first layer's HSE06 gap).", "notes": ["In HSE06 the search found a lower electronic state for charge −2, whose energy is given without a relaxation of its own.", "A cell of twice the area moves HSE06's energy of charge −2 by +0.17 eV, so the values aren't converged to better than that.", "No vacancy was annealed. An ionic glass can close up around an ionised one, so charge +2 may reach lower forms, which would raise its levels. In two bulk cells of amorphous IGZO, anneals gained 0.5 to 0.9 eV, though much of that may have been the glass's own ageing.", "A level within about 1 eV of an edge of amorphous La₂O₃ may be that of a carrier which the glass traps by itself, beside the defect.", "HSE06's charge −2 has opposed spins, and is a broken-symmetry state.", "In the cell of twice the area, the stack rearranged far from the defect in charge +2, +1 and 0, so that gives no check."], "conventions": "Edges, levels and orbitals count from each functional's own valence edge of amorphous La₂O₃, where that layer comes nearest to the defect. A formation energy has the Fermi level there, and exchanges atoms with O₂ molecules. Atoms keep their numbers in the clean stack. The near atoms' places count from the defect's centre, with z across the layers. Each is at its periodic image nearest that, so a bond may cross the cell's edge. An IAO charge is an atom's charge in our DFT code's intrinsic atomic orbitals. A distortion includes any shift of whole layers against each other, which so small a cell can exaggerate.", "the_site_in_the_clean_stack_in_HSE06": {"atoms": [{"atom": "O62", "bonds_angstrom": ["La 2.285", "La 2.543", "La 2.626"], "bond_angles_degrees": [101.9, 105.6, 137.2], "iao_charge": -0.8}], "distances_between_its_neighbours_angstrom": [3.75, 3.92, 4.14, 4.18, 4.81, 4.94]}, "band_edges_eV": {"HSE06": {"amorphous La₂O₃": {"valence": 0.0, "conduction": 4.72}, "amorphous SiO₂": {"valence": -2.09, "conduction": 5.38}}, "HISS": {"amorphous La₂O₃": {"valence": 0.0, "conduction": 5.35}, "amorphous SiO₂": {"valence": -2.37, "conduction": 6.17}}, "TASK": {"amorphous La₂O₃": {"valence": 0.0, "conduction": 4.85}, "amorphous SiO₂": {"valence": -2.15, "conduction": 6.34}}, "r²SCAN": {"amorphous La₂O₃": {"valence": 0.0, "conduction": 3.73}, "amorphous SiO₂": {"valence": -1.88, "conduction": 4.48}}}, "lowest held charges as the Fermi level rises through the gap of amorphous La₂O₃": {"HSE06": ["+2", "+1", "0", "−1", "−2"], "HISS": ["+2", "+1", "0", "−1", "−2"], "TASK": ["+2", "+1", "0", "−1", "−2"], "r²SCAN": ["+2", "+1", "0"]}, "charge_transition_levels": [{"charges": "+2/+1", "eV": {"HSE06": 3.05, "HISS": 3.52, "TASK": 2.74, "r²SCAN": 2.31}, "against amorphous La₂O₃": {"in the gap": ["HSE06", "HISS", "TASK", "r²SCAN"]}, "in_HSE06": {"both_charges_can_be_the_lowest": true, "note": "The two charges differ in their bonds, so the distortion and any relaxation energy include that rebonding, which may have a barrier.", "from the edges of amorphous La₂O₃, eV": {"over_valence": 3.05, "under_conduction": 1.68}, "from the edges of amorphous SiO₂, eV": {"over_valence": 5.14, "under_conduction": 2.33}, "at the fixed atoms of charge +2": {"vertical_level_eV": 4.13, "relaxation_energy_eV": 1.08}, "at the fixed atoms of charge +1": {"vertical_level_eV": 2.06, "relaxation_energy_eV": 0.98}}}, {"charges": "+1/0", "eV": {"HSE06": 3.8, "HISS": 4.31, "TASK": 3.69, "r²SCAN": 3.11}, "against amorphous La₂O₃": {"in the gap": ["HSE06", "HISS", "TASK", "r²SCAN"]}, "in_HSE06": {"both_charges_can_be_the_lowest": true, "note": "The two charges differ in their bonds, so the distortion and any relaxation energy include that rebonding, which may have a barrier.", "from the edges of amorphous La₂O₃, eV": {"over_valence": 3.8, "under_conduction": 0.92}, "from the edges of amorphous SiO₂, eV": {"over_valence": 5.89, "under_conduction": 1.58}, "at the fixed atoms of charge +1": {"vertical_level_eV": 4.5, "relaxation_energy_eV": 0.7}, "at the fixed atoms of charge 0": {"vertical_level_eV": 3.13, "relaxation_energy_eV": 0.67}}}, {"charges": "0/−1", "eV": {"HSE06": 4.32, "HISS": 4.86, "TASK": 3.92}, "against amorphous La₂O₃": {"in the gap": ["HSE06", "HISS", "TASK"]}, "in_HSE06": {"both_charges_can_be_the_lowest": true, "note": "The two charges differ in their bonds, so the distortion and any relaxation energy include that rebonding, which may have a barrier.", "from the edges of amorphous La₂O₃, eV": {"over_valence": 4.32, "under_conduction": 0.4}, "from the edges of amorphous SiO₂, eV": {"over_valence": 6.42, "under_conduction": 1.06}, "at the fixed atoms of charge 0": {"vertical_level_eV": 5.13, "relaxation_energy_eV": 0.81}, "at the fixed atoms of charge −1": {"vertical_level_eV": 3.62, "relaxation_energy_eV": 0.7}}}, {"charges": "−1/−2", "eV": {"HSE06": 4.66, "HISS": 5.24, "TASK": 4.31}, "against amorphous La₂O₃": {"in the gap": ["HSE06", "HISS", "TASK"]}, "in_HSE06": {"both_charges_can_be_the_lowest": true, "note": "The two charges differ in their bonds, so the distortion and any relaxation energy include that rebonding, which may have a barrier.", "from the edges of amorphous La₂O₃, eV": {"over_valence": 4.66, "under_conduction": 0.06}, "from the edges of amorphous SiO₂, eV": {"over_valence": 6.75, "under_conduction": 0.72}, "at the fixed atoms of charge −2": {"vertical_level_eV": 4.01, "relaxation_energy_eV": 0.65}, "eV in a cell of twice the area": 4.76}}], "U = E(q+1) + E(q−1) − 2E(q), in eV, by q": {"+1": {"HSE06": 0.75, "HISS": 0.79, "TASK": 0.96, "r²SCAN": 0.8}, "0": {"HSE06": 0.52, "HISS": 0.55, "TASK": 0.22}, "−1": {"HSE06": 0.34, "HISS": 0.39, "TASK": 0.39}}, "charge_states": [{"charge": "+2", "formation_energy_eV": {"HSE06": -1.22, "HISS": -1.98, "r²SCAN": 0.44}, "in_HSE06": {"net_spin_moment_mu_B": 0, "atoms": [{"atom": "La15", "bonds_angstrom": {"O167": 2.296, "O140": 2.35, "O84": 2.357, "O63": 2.499, "O187": 2.534, "O172": 3.098}, "iao_charge": 1.32, "iao_charge_in_the_clean_stack": 1.22}, {"atom": "La12", "bonds_angstrom": {"O168": 2.244, "O88": 2.297, "O134": 2.329, "O167": 2.47, "O74": 2.544}, "iao_charge": 1.06, "iao_charge_in_the_clean_stack": 1.11}, {"atom": "La24", "bonds_angstrom": {"O48": 2.285, "O131": 2.323, "O142": 2.35, "O45": 2.498, "O181": 2.727, "O187": 2.77}, "iao_charge": 1.16, "iao_charge_in_the_clean_stack": 1.19}, {"atom": "La34", "bonds_angstrom": {"O89": 2.203, "O190": 2.337, "O126": 2.484, "O64": 2.588, "O45": 2.595, "O63": 2.688}, "iao_charge": 1.16, "iao_charge_in_the_clean_stack": 1.2}, {"atom": "La8", "bonds_angstrom": {"O132": 2.292, "O66": 2.349, "O153": 2.354, "O178": 2.571, "O81": 2.622, "O56": 2.699}, "iao_charge": 1.1, "iao_charge_in_the_clean_stack": 1.1}, {"atom": "O168", "bonds_angstrom": {"La12": 2.244, "La3": 2.566, "La19": 2.578, "La11": 2.859}, "bond_angles_degrees": [87.6, 88.8, 108.6, 111.4, 117.9, 132.1], "iao_charge": -0.75, "iao_charge_in_the_clean_stack": -0.77}, {"atom": "La10", "bonds_angstrom": {"O87": 2.277, "O56": 2.326, "O86": 2.343, "O75": 2.407, "O178": 2.592, "O81": 2.893}, "iao_charge": 1.08, "iao_charge_in_the_clean_stack": 1.1}, {"atom": "O195", "bonds_angstrom": {"La3": 2.327, "La16": 2.331, "La22": 2.373}, "bond_angles_degrees": [101.5, 106.8, 151.5], "iao_charge": -0.71, "iao_charge_in_the_clean_stack": -0.72}], "distances_across_the_defect_angstrom": {"La15–La12": 4.44, "La24–La34": 4.57, "La15–La24": 4.7, "La15–La34": 4.79, "La12–La34": 5.56, "La12–La24": 5.64}, "new_bonds_angstrom": {"La8–O81": 2.62, "La15–O172": 3.1, "La19–O168": 2.58}, "broken_bonds_angstrom": {"La8–O168": 3.6, "La10–O195": 3.45, "La19–O177": 3.19, "La33–O58": 3.33}, "largest_move_of_a_host_atom_angstrom": {"within 5 Å": 0.58, "beyond": 0.51}, "localised_orbitals": [{"eV": 3.94, "spin": "both", "filling": 0.0, "share_on_the_near_atoms": 0.85, "largest_shares": {"La24": 0.12, "La12": 0.12, "O167": 0.08, "La15": 0.08}}], "included_correction_for_periodic_images_eV": 0.25, "near_atoms_angstrom": {"O167": [-2.36, 1.06, 1.02], "La15": [-1.03, 0.19, 2.68], "O63": [1.31, 1.03, 2.44], "La12": [-2.21, 1.37, -1.43], "O187": [-0.49, -2.2, 2.04], "La24": [1.17, -2.92, -0.05], "La34": [3.04, 1.23, 0.39], "O45": [3.03, -1.36, 0.54], "O89": [2.67, 1.27, -1.78], "O134": [-2.38, -0.67, -2.54], "O168": [-0.65, 2.53, -2.56], "La3": [1.14, 0.97, -3.52], "O131": [-0.16, -3.42, -1.89], "Si106": [0.4, -2.91, 3.22], "O84": [-3.0, -1.06, 2.99], "O74": [-2.36, 3.72, -0.45], "O190": [2.67, 3.53, 0.43], "O140": [-1.71, 2.23, 3.65], "O172": [0.82, -1.7, 4.29], "O142": [2.84, -3.36, -1.66], "O181": [1.71, -3.57, 2.54], "O88": [-3.83, 1.76, -3.01], "La19": [-0.53, 4.91, -1.59], "O126": [5.18, 0.56, -0.67], "O48": [1.02, -5.19, 0.11], "O64": [5.0, 1.99, 1.89], "O195": [0.09, 1.19, -5.58], "O178": [2.9, 2.09, -4.54], "O153": [1.45, 5.1, -2.93], "La11": [-2.74, 3.4, -4.3], "La16": [-0.01, -1.03, -6.29], "La8": [1.39, 4.11, -5.06], "O132": [-0.87, 4.1, -5.47], "O66": [0.84, -4.71, -5.73], "O87": [2.61, -0.22, -7.12], "La22": [-1.04, 2.48, -7.22], "La10": [3.06, 2.01, -7.13], "O56": [1.14, 3.24, -7.61], "O81": [3.62, 4.73, -6.29], "O75": [5.26, 2.12, -8.1], "O86": [2.91, 1.83, -9.46]}}}, {"charge": "+1", "formation_energy_eV": {"HSE06": 1.83, "HISS": 1.54, "r²SCAN": 2.75}, "in_HSE06": {"net_spin_moment_mu_B": 1, "atoms": [{"atom": "La15", "bonds_angstrom": {"O167": 2.335, "O140": 2.38, "O84": 2.383, "O63": 2.478, "O187": 2.515}, "iao_charge": 1.17, "iao_charge_in_the_clean_stack": 1.22}, {"atom": "La12", "bonds_angstrom": {"O168": 2.27, "O88": 2.337, "O134": 2.362, "O167": 2.428, "O74": 2.608}, "iao_charge": 0.96, "iao_charge_in_the_clean_stack": 1.11}, {"atom": "La24", "bonds_angstrom": {"O48": 2.321, "O131": 2.363, "O142": 2.366, "O45": 2.472, "O181": 2.786, "O187": 2.793}, "iao_charge": 1.07, "iao_charge_in_the_clean_stack": 1.19}, {"atom": "La34", "bonds_angstrom": {"O89": 2.213, "O190": 2.346, "O126": 2.507, "O64": 2.586, "O45": 2.637, "O63": 2.66}, "iao_charge": 1.1, "iao_charge_in_the_clean_stack": 1.2}, {"atom": "La8", "bonds_angstrom": {"O132": 2.283, "O153": 2.334, "O66": 2.343, "O178": 2.556, "O56": 2.741, "O81": 2.746, "O195": 3.134}, "iao_charge": 1.1, "iao_charge_in_the_clean_stack": 1.1}, {"atom": "O168", "bonds_angstrom": {"La12": 2.27, "La3": 2.574, "La19": 2.625, "La11": 2.71}, "bond_angles_degrees": [90.3, 90.6, 105.8, 108.0, 122.9, 131.7], "iao_charge": -0.76, "iao_charge_in_the_clean_stack": -0.77}, {"atom": "La19", "bonds_angstrom": {"O184": 2.387, "O153": 2.414, "O74": 2.424, "O48": 2.456, "O131": 2.583, "O168": 2.625}, "iao_charge": 1.18, "iao_charge_in_the_clean_stack": 1.16}, {"atom": "O177", "bonds_angstrom": {"La7": 2.176, "La4": 2.358, "La28": 2.53}, "bond_angles_degrees": [91.5, 117.0, 135.7], "iao_charge": -0.69, "iao_charge_in_the_clean_stack": -0.7}], "distances_across_the_defect_angstrom": {"La15–La12": 4.15, "La15–La24": 4.43, "La24–La34": 4.46, "La15–La34": 4.5, "La12–La34": 5.33, "La12–La24": 5.47}, "new_bonds_angstrom": {"La8–O81": 2.75, "La19–O168": 2.62}, "broken_bonds_angstrom": {"La8–O168": 3.43, "La19–O177": 3.16}, "largest_move_of_a_host_atom_angstrom": {"within 5 Å": 0.4, "beyond": 0.45}, "hirshfeld_spins": {"La15": 0.21, "La12": 0.19, "La24": 0.17, "La34": 0.13}, "hyperfine_couplings_MHz": [{"atom": "La15", "isotope": "La-139", "isotropic": 237.9, "principal_values": [226.6, 228.3, 258.9]}, {"atom": "La12", "isotope": "La-139", "isotropic": 193.5, "principal_values": [177.0, 178.7, 224.8]}, {"atom": "La24", "isotope": "La-139", "isotropic": 136.7, "principal_values": [121.7, 122.2, 166.1]}, {"atom": "La34", "isotope": "La-139", "isotropic": 72.1, "principal_values": [64.2, 65.2, 87.0]}], "localised_orbitals": [{"eV": 2.6, "spin": "up", "filling": 1.0, "share_on_the_near_atoms": 0.92, "largest_shares": {"La15": 0.17, "La12": 0.16, "La24": 0.14, "La34": 0.09}}, {"eV": 4.02, "spin": "down", "filling": 0.0, "share_on_the_near_atoms": 0.85, "largest_shares": {"La15": 0.14, "La12": 0.13, "La24": 0.12, "La34": 0.07}}, {"eV": 4.72, "spin": "up", "filling": 0.0, "share_on_the_near_atoms": 0.63, "largest_shares": {"La15": 0.11, "O167": 0.09, "La7": 0.08, "O187": 0.07}}, {"eV": 4.99, "spin": "up", "filling": 0.0, "share_on_the_near_atoms": 0.57, "largest_shares": {"La15": 0.1, "La3": 0.1, "La24": 0.08, "La12": 0.05}}], "included_correction_for_periodic_images_eV": 0.07, "near_atoms_angstrom": {"La15": [-0.95, 0.18, 2.4], "La12": [-2.11, 1.33, -1.42], "O167": [-2.51, 1.17, 0.97], "O63": [1.37, 1.06, 2.51], "La24": [1.16, -2.84, -0.06], "O187": [-0.5, -2.28, 2.11], "La34": [2.92, 1.23, 0.36], "O45": [3.07, -1.4, 0.55], "O89": [2.69, 1.51, -1.83], "O134": [-2.42, -0.68, -2.61], "O168": [-0.66, 2.58, -2.65], "La3": [1.16, 0.96, -3.46], "O131": [-0.17, -3.5, -1.91], "O84": [-2.96, -0.99, 2.94], "Si106": [0.42, -2.96, 3.26], "O74": [-2.31, 3.75, -0.46], "O190": [2.63, 3.55, 0.48], "O140": [-1.64, 2.12, 3.59], "La28": [-2.28, -2.99, -2.65], "O142": [2.83, -3.34, -1.66], "O181": [1.75, -3.56, 2.56], "La7": [-3.1, -3.26, 1.62], "O177": [-2.64, -4.01, -0.37], "O88": [-3.8, 1.78, -2.97], "O126": [5.1, 0.53, -0.68], "La19": [-0.52, 4.97, -1.55], "O48": [1.02, -5.15, 0.14], "O64": [4.85, 1.95, 1.92], "O195": [0.1, 1.23, -5.54], "O178": [2.9, 2.08, -4.58], "O153": [1.46, 5.1, -2.92], "La11": [-2.7, 3.42, -4.23], "La8": [1.34, 4.05, -5.01], "O184": [-2.4, 5.45, -2.95], "La4": [-4.09, 5.35, -1.26], "O132": [-0.89, 4.12, -5.49], "O66": [0.88, -4.77, -5.73], "O56": [1.13, 3.23, -7.61], "O81": [3.67, 4.65, -6.34]}}}, {"charge": "0", "formation_energy_eV": {"HSE06": 5.63, "HISS": 5.85, "r²SCAN": 5.86}, "in_HSE06": {"net_spin_moment_mu_B": 0, "atoms": [{"atom": "La15", "bonds_angstrom": {"O167": 2.384, "O84": 2.404, "O140": 2.419, "O63": 2.469, "O187": 2.506}, "iao_charge": 1.06, "iao_charge_in_the_clean_stack": 1.22}, {"atom": "La12", "bonds_angstrom": {"O168": 2.309, "O134": 2.388, "O88": 2.39, "O167": 2.413, "O74": 2.649}, "iao_charge": 0.9, "iao_charge_in_the_clean_stack": 1.11}, {"atom": "La24", "bonds_angstrom": {"O48": 2.366, "O142": 2.381, "O131": 2.398, "O45": 2.435, "O187": 2.831, "O181": 2.849}, "iao_charge": 1.01, "iao_charge_in_the_clean_stack": 1.19}, {"atom": "La34", "bonds_angstrom": {"O89": 2.234, "O190": 2.337, "O126": 2.498, "O64": 2.624, "O63": 2.674, "O45": 2.716}, "iao_charge": 1.05, "iao_charge_in_the_clean_stack": 1.2}], "distances_across_the_defect_angstrom": {"La15–La12": 4.02, "La15–La24": 4.31, "La15–La34": 4.39, "La24–La34": 4.4, "La12–La34": 5.2, "La12–La24": 5.37}, "new_bonds_angstrom": {"La8–O81": 3.03, "La19–O168": 2.67}, "largest_move_of_a_host_atom_angstrom": {"within 5 Å": 0.43, "beyond": 0.39}, "localised_orbitals": [{"eV": 3.53, "spin": "both", "filling": 1.0, "share_on_the_near_atoms": 0.89, "largest_shares": {"La15": 0.16, "La12": 0.16, "La24": 0.14, "La34": 0.1}}, {"eV": 4.9, "spin": "both", "filling": 0.0, "share_on_the_near_atoms": 0.58, "largest_shares": {"La15": 0.1, "La7": 0.09, "O167": 0.07, "La12": 0.06}}], "included_correction_for_periodic_images_eV": 0.0, "near_atoms_angstrom": {"La15": [-0.91, 0.16, 2.27], "La12": [-2.04, 1.3, -1.42], "O167": [-2.57, 1.22, 0.93], "La24": [1.17, -2.79, -0.08], "O63": [1.38, 1.05, 2.53], "La34": [2.86, 1.25, 0.31], "O187": [-0.5, -2.31, 2.16], "O45": [3.1, -1.44, 0.54], "O134": [-2.45, -0.67, -2.7], "La3": [1.18, 0.94, -3.39], "O89": [2.71, 1.77, -1.86], "O168": [-0.66, 2.62, -2.72], "O131": [-0.16, -3.56, -1.93], "O84": [-2.94, -0.95, 2.9], "O140": [-1.63, 2.09, 3.55], "O74": [-2.3, 3.76, -0.48], "Si106": [0.44, -2.97, 3.3], "O190": [2.63, 3.57, 0.54], "O142": [2.83, -3.35, -1.68], "O181": [1.78, -3.54, 2.6], "O126": [5.02, 0.5, -0.69], "O88": [-3.8, 1.78, -2.96], "O48": [1.02, -5.14, 0.17], "O64": [4.81, 1.93, 1.93]}}, "higher_forms_without_the_electronic_search": {"HSE06": [{"eV_higher": 0.27, "net_spin_moment_mu_B": 2, "new_bonds_angstrom": {"La8–O81": 3.03, "La19–O168": 2.81}}], "r²SCAN": [{"eV_higher": 0.18, "net_spin_moment_mu_B": 2}]}}, {"charge": "−1", "formation_energy_eV": {"HSE06": 9.95, "HISS": 10.7}, "in_HSE06": {"net_spin_moment_mu_B": 1, "atoms": [{"atom": "La15", "bonds_angstrom": {"O167": 2.393, "O84": 2.403, "O140": 2.457, "O63": 2.502, "O187": 2.514}, "iao_charge": 0.98, "iao_charge_in_the_clean_stack": 1.22}, {"atom": "La12", "bonds_angstrom": {"O168": 2.375, "O88": 2.398, "O134": 2.405, "O167": 2.44, "O74": 2.683}, "iao_charge": 0.86, "iao_charge_in_the_clean_stack": 1.11}, {"atom": "La24", "bonds_angstrom": {"O48": 2.377, "O131": 2.398, "O45": 2.404, "O142": 2.412, "O187": 2.772, "O181": 2.913}, "iao_charge": 0.99, "iao_charge_in_the_clean_stack": 1.19}, {"atom": "La34", "bonds_angstrom": {"O89": 2.234, "O190": 2.355, "O126": 2.531, "O63": 2.641, "O64": 2.645, "O45": 2.686}, "iao_charge": 1.02, "iao_charge_in_the_clean_stack": 1.2}], "distances_across_the_defect_angstrom": {"La15–La12": 3.9, "La15–La24": 4.19, "La24–La34": 4.34, "La15–La34": 4.34, "La12–La34": 5.17, "La12–La24": 5.26}, "new_bonds_angstrom": {"La19–O168": 2.87}, "largest_move_of_a_host_atom_angstrom": {"within 5 Å": 0.38, "beyond": 0.24}, "hirshfeld_spins": {"La7": 0.18, "La15": 0.17, "La12": 0.15, "La1": 0.12}, "hyperfine_couplings_MHz": [{"atom": "La7", "isotope": "La-139", "isotropic": 127.1, "principal_values": [112.8, 113.6, 155.1]}, {"atom": "La24", "isotope": "La-139", "isotropic": -95.3, "principal_values": [-105.7, -92.6, -87.6]}, {"atom": "La1", "isotope": "La-139", "isotropic": 80.4, "principal_values": [70.3, 73.5, 97.4]}, {"atom": "La34", "isotope": "La-139", "isotropic": 84.5, "principal_values": [77.2, 79.7, 96.7]}], "localised_orbitals": [{"eV": 3.36, "spin": "up", "filling": 1.0, "share_on_the_near_atoms": 0.75, "largest_shares": {"La12": 0.15, "La15": 0.15, "La24": 0.09, "La7": 0.08}}, {"eV": 3.73, "spin": "down", "filling": 1.0, "share_on_the_near_atoms": 0.89, "largest_shares": {"La24": 0.17, "La12": 0.16, "La15": 0.16, "La3": 0.1}}, {"eV": 3.95, "spin": "up", "filling": 1.0, "share_on_the_near_atoms": 0.74, "largest_shares": {"La15": 0.14, "La12": 0.13, "La34": 0.1, "La7": 0.07}}, {"eV": 5.08, "spin": "down", "filling": 0.0, "share_on_the_near_atoms": 0.57, "largest_shares": {"La15": 0.09, "La12": 0.08, "La7": 0.08, "La28": 0.06}}, {"eV": 5.28, "spin": "up", "filling": 0.0, "share_on_the_near_atoms": 0.52, "largest_shares": {"La3": 0.09, "La12": 0.07, "La24": 0.07, "La15": 0.05}}], "included_correction_for_periodic_images_eV": 0.0, "near_atoms_angstrom": {"La15": [-0.94, 0.16, 2.15], "La12": [-2.02, 1.25, -1.44], "La24": [1.14, -2.73, -0.05], "O63": [1.38, 1.03, 2.52], "O167": [-2.62, 1.35, 0.93], "La34": [2.84, 1.24, 0.33], "O187": [-0.45, -2.3, 2.18], "O45": [3.07, -1.42, 0.55], "La3": [1.15, 0.87, -3.35], "O89": [2.69, 1.68, -1.86], "O134": [-2.22, -0.57, -2.99], "O168": [-0.63, 2.61, -2.8], "O131": [-0.16, -3.5, -1.91], "O84": [-2.93, -0.94, 2.91], "O140": [-1.63, 2.1, 3.5], "O74": [-2.35, 3.77, -0.56], "O190": [2.63, 3.58, 0.53], "Si106": [0.46, -2.97, 3.33], "O142": [2.82, -3.34, -1.68], "O181": [1.81, -3.55, 2.66], "O126": [5.02, 0.48, -0.72], "O88": [-3.83, 1.74, -2.93], "O48": [1.02, -5.09, 0.2], "O64": [4.86, 1.93, 1.9]}}, "change of HSE06's formation energy in a cell of twice the area, eV": 0.07}, {"charge": "−2", "formation_energy_eV": {"HSE06": 14.61, "HISS": 15.94}, "in_HSE06": {"net_spin_moment_mu_B": 0, "atoms": [{"atom": "La15", "bonds_angstrom": {"O167": 2.398, "O84": 2.408, "O140": 2.493, "O187": 2.513, "O63": 2.522}, "iao_charge": 0.92, "iao_charge_in_the_clean_stack": 1.22}, {"atom": "La12", "bonds_angstrom": {"O88": 2.389, "O134": 2.436, "O167": 2.45, "O168": 2.496, "O74": 2.717}, "iao_charge": 0.81, "iao_charge_in_the_clean_stack": 1.11}, {"atom": "La24", "bonds_angstrom": {"O45": 2.381, "O48": 2.396, "O131": 2.4, "O142": 2.438, "O187": 2.74, "O181": 2.996}, "iao_charge": 0.97, "iao_charge_in_the_clean_stack": 1.19}, {"atom": "La34", "bonds_angstrom": {"O89": 2.234, "O190": 2.379, "O126": 2.524, "O63": 2.627, "O45": 2.66, "O64": 2.679}, "iao_charge": 1.0, "iao_charge_in_the_clean_stack": 1.2}, {"atom": "La16", "bonds_angstrom": {"O76": 2.324, "O195": 2.327, "O55": 2.425, "O47": 2.437, "O137": 2.525}, "iao_charge": 1.1, "iao_charge_in_the_clean_stack": 1.1}, {"atom": "O87", "bonds_angstrom": {"La35": 2.272, "La32": 2.306, "La10": 2.325}, "bond_angles_degrees": [108.3, 116.9, 128.4], "iao_charge": -0.69, "iao_charge_in_the_clean_stack": -0.69}], "distances_across_the_defect_angstrom": {"La15–La12": 3.81, "La15–La24": 4.11, "La24–La34": 4.26, "La15–La34": 4.3, "La12–La34": 5.14, "La12–La24": 5.15}, "new_bonds_angstrom": {"La19–O168": 3.0}, "broken_bonds_angstrom": {"La16–O87": 3.22}, "largest_move_of_a_host_atom_angstrom": {"within 5 Å": 0.67, "beyond": 0.25}, "hirshfeld_spins": {"La15": -0.2, "La31": 0.07, "La1": 0.06, "La3": 0.06}, "localised_orbitals": [{"eV": 3.63, "spin": "down", "filling": 1.0, "share_on_the_near_atoms": 0.84, "largest_shares": {"La15": 0.2, "La12": 0.18, "La24": 0.12, "La34": 0.07}}, {"eV": 3.72, "spin": "up", "filling": 1.0, "share_on_the_near_atoms": 0.8, "largest_shares": {"La12": 0.16, "La24": 0.14, "La15": 0.11, "La3": 0.09}}, {"eV": 4.24, "spin": "up", "filling": 1.0, "share_on_the_near_atoms": 0.62, "largest_shares": {"La12": 0.13, "La1": 0.09, "La28": 0.09, "La3": 0.06}}, {"eV": 4.25, "spin": "down", "filling": 1.0, "share_on_the_near_atoms": 0.72, "largest_shares": {"La15": 0.16, "La12": 0.14, "La7": 0.09, "La34": 0.08}}, {"eV": 5.33, "spin": "up", "filling": 0.0, "share_on_the_near_atoms": 0.45, "largest_shares": {"La12": 0.12, "La15": 0.06, "La28": 0.06, "La31": 0.04}}, {"eV": 5.42, "spin": "up", "filling": 0.0, "share_on_the_near_atoms": 0.49, "largest_shares": {"La3": 0.11, "La24": 0.08, "La15": 0.07, "La12": 0.04}}], "included_correction_for_periodic_images_eV": 0.0, "near_atoms_angstrom": {"La15": [-0.96, 0.16, 2.09], "La12": [-2.02, 1.18, -1.43], "La24": [1.12, -2.66, -0.05], "O63": [1.37, 1.02, 2.51], "La34": [2.81, 1.23, 0.32], "O167": [-2.65, 1.41, 0.92], "O187": [-0.42, -2.29, 2.19], "O45": [3.04, -1.41, 0.58], "La3": [1.1, 0.81, -3.33], "O89": [2.65, 1.63, -1.87], "O134": [-2.01, -0.5, -3.2], "O168": [-0.55, 2.6, -2.87], "O131": [-0.18, -3.45, -1.91], "O84": [-2.94, -0.95, 2.9], "O140": [-1.65, 2.12, 3.47], "O190": [2.62, 3.59, 0.52], "O74": [-2.37, 3.76, -0.65], "Si106": [0.46, -2.96, 3.35], "O142": [2.81, -3.32, -1.68], "O181": [1.82, -3.57, 2.72], "O47": [1.64, -1.26, -4.44], "O126": [4.98, 0.48, -0.74], "O88": [-3.84, 1.68, -2.89], "O48": [1.01, -5.04, 0.22], "O64": [4.87, 1.93, 1.89], "O195": [0.12, 1.21, -5.58], "O55": [-1.09, -2.87, -4.83], "La16": [-0.12, -1.05, -6.1], "La35": [3.83, -1.45, -5.53], "O87": [2.82, -0.24, -7.17], "La10": [2.99, 2.07, -7.03], "O137": [-1.7, -0.32, -7.94], "O76": [0.75, -2.35, -7.82], "La32": [2.67, -1.55, -9.05]}}, "change of HSE06's formation energy in a cell of twice the area, eV": 0.17}], "to_add_to_HSE06's_formation_energies_eV": {"with O from amorphous La₂O₃ that is in equilibrium with the element La": -5.65}, "charges_tried_and_not_held": {"r²SCAN": {"−1": "an electron lay in the stack's own empty states, wholly or in part"}}, "agreement_of_the_functionals": {"formation_energies_of_one_sign": "4 of 5"}, "run_times": ["r²SCAN relaxation in our DFT code, 14 runs (194 to 195 atoms): 94 to 1,216 s each on 16 vCPUs (AMD EPYC, Intel Xeon).", "search of the defect's forms with the learned potential PET-MAD, 2 runs (194 atoms): 101 to 147 s each on 16 vCPUs (AMD EPYC, Intel Xeon).", "r²SCAN single point with a search for lower states in our DFT code, 4 runs (194 to 195 atoms): 114 to 731 s each on 16 vCPUs (AMD EPYC, Intel Xeon).", "r²SCAN rough single points on the proposed forms in our DFT code, 2 runs (194 atoms): 176 to 391 s each on 16 vCPUs (AMD EPYC 9755, Intel Xeon).", "relaxations with a learned potential, and not DFT, 6 runs (194 atoms): 8 to 11 s each on one shared H100.", "HSE06 relaxation in our DFT code, 8 runs (194 to 195 atoms): 160 to 3,085 s each on 16 vCPUs (AMD EPYC, Intel Xeon).", "HSE06 single point with a search for lower states in our DFT code (195 atoms): 28 s on one H200.", "HSE06 single point with a search for lower states in our DFT code, 12 runs (194 atoms): 435 to 4,497 s each on 32 vCPUs (AMD EPYC, Intel Xeon).", "HISS single point with a search for lower states in our DFT code, 5 runs (194 atoms): 460 to 2,822 s each on 32 vCPUs (AMD EPYC).", "HISS single point with a search for lower states in our DFT code (195 atoms): 43 s on one H200.", "TASK single point with a search for lower states in our DFT code, 6 runs (194 to 195 atoms): 116 to 1,389 s each on 16 vCPUs (AMD EPYC, Intel Xeon, Intel Xeon 6975P-C).", "HSE06 relaxation in our DFT code, 6 runs (389 to 390 atoms): 36 to 138 s each on one H100."]}